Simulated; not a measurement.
{"formula": "Sc4RhPt2Zn", "space_group": "R-3m", "property": "surface energy and work function", "of": {"face": "(1 0 -1 1)", "termination": "half a plane of Zn, with Sc at 0.50 Å beneath it as cut"}, "method": {"name": "r²SCAN on a slab", "program": "dft", "known_error": "In our r²SCAN tests, work functions were 0.2 eV too low on average and up to 0.7 (37 faces of 16 crystals), and five elements' mean surface energies within 21% of measurement; compounds' are untested."}, "notes": ["The surface stress is rough: in our test on one face of a metal, it went from 0.8 to 1.9 N/m with the mesh and the thickness.", "The cut leaves half of one plane on each side, and a face that ends in a whole plane can have very different values.", "The cut breaks 16.9 Sc–Pt (2.81 to 2.85 Å), 14.0 Sc–Sc (3.23 to 3.34 Å), 11.2 Sc–Zn (2.85 to 2.89 Å), 8.4 Pt–Zn (3.27 Å), 5.6 Rh–Pt (3.28 Å) and 5.6 Sc–Rh (2.82 Å) bonds per nm², for the two new faces together.", "The slab is bare and stoichiometric. A learned potential (PET-OMat) chose its cut and starting positions, from which r²SCAN relaxed it. A reconstruction may have been missed, and no other thickness was tried.", "The values leave out spin–orbit coupling."], "caution": "Some of these results are doubtful; see the notes after them.", "structure": {"cell": {"a": 4.623, "c": 22.758}, "sites": [["Sc", "6c", 0, 0, 0.1227], ["Sc", "6c", 0, 0, 0.3731], ["Rh", "3a", 0, 0, 0], ["Pt", "6c", 0, 0, 0.2499], ["Zn", "3b", 0, 0, 0.5]], "relaxed_in": "r²SCAN", "starting_structure": "a calculated one from the Alexandria database", "slab": {"atoms": 48, "thickness_A": 11.8, "surface_cell": {"a": 8.04, "b": 9.25, "gamma": 73.3}}}, "values": {"surface_energy_J_per_m2": 1.42, "work_function_eV": 3.4, "tensile_surface_stress_averaged_over_directions_N_per_m": 0.9, "outer_atoms_move_out_from_slab_middle_A": {"Zn": -0.04}}, "ground_state": {"method": "r²SCAN", "program": "dft", "energy_above_hull_meV_per_atom": 9, "magnetic_order": "none"}, "notes_on_the_results": {"notes": ["Relaxing forms new Rh–Zn bonds of 2.61 Å.", "It moves Zn atoms by up to 2.7 Å, so the values are of a face that has rearranged, and may no longer end as it was cut.", "Another cut of this face gives 1.57 J/m², as the mean of its two sides."]}, "run_times": {"this_property": ["The learned potential PET-OMat, first guess at the structure, which DFT may not use (8 atoms): 11 s on 4 vCPUs (AMD EPYC).", "The learned potential PET-OMat, screening and relaxations of candidate slabs, 3 runs (at most 112 atoms): from 55 s (1 face) to 4.8 min (15 faces) on 16 vCPUs, summing to 6.7 min.", "r²SCAN relaxation in a fixed cell, 7 runs (cell with vacuum): from 20 s (16 atoms, 64 k-points, 5 steps) to 4.2 min (48 atoms, 20 k-points, 5 steps) on 16 vCPUs (Intel Xeon), summing to 11 min.", "r²SCAN single point, 3 runs: from 53 s (16 atoms, 144 k-points, cell with vacuum) to 2.1 min (8 atoms, 1,428 k-points) on 4 vCPUs (Intel Xeon), summing to 4.1 min.", "r²SCAN single point, 10 runs: from 19 s (24 atoms, 84 k-points, cell with vacuum) to 4.5 min (48 atoms, 42 k-points, cell with vacuum) on 16 vCPUs, summing to 17 min.", "Together these used 9.8 vCPU-hours.", "These runs were for 7 cuts of its faces together."]}}